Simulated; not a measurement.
{"material": "amorphous SiO₂/largely crystalline HfO₂ with an oxide layer of Tc, at 10.9×10¹⁴ cations/cm²", "family": "thinner and thicker dipole layers between amorphous silica and largely crystalline hafnia", "design": {"dopant": "Tc", "codopant": null, "share": 50, "cations": 12}, "added_cations_1e14_per_cm2": {"Tc": 10.88}, "method": "Learned potentials made this structure. NEP89 quenched the two films, and PET-MAD relaxed them, and then, with every mass set to 25 u, melted the middle of the stack at 5000 K, held it at 3200 K for 4.5 ps, cooled it to 1400 K in 9 ps and then to 100 K, and relaxed it. r²SCAN at 500 eV (PAW, Γ point, dipole correction) then relaxed it for up to 12 steps, towards 0.12 eV/Å. Atoms tagged 0 stayed where the potentials put them, and those tagged 2 moved as one body. The undoped stacks' and crystalline oxides' values were calculated beforehand in the DFT code, with the same PAW files. A threshold shift is the vacuum step of a blank, which is the same stack with a layer of HfO₂, less this stack's. In trials with Tc alone, at eight cations a cell, no chain of bonds joined the silica to the hafnia in 8 of 11 cells. The shift of such a cell is that of two separate faces with the oxide between them, and not of a bonded gate stack. The blank's layer has as many cations as this one. What HSE06 adds to the blank is taken from a blank with eight. No cell was tested for whether bonds still join the silica to the hafnia.", "check_against_measurements": "At this dose the method failed its check. With La, Al and Y, mean shifts from the blank were 0.37 V off, where predicting no shift gives 0.29, though the three came out in the measured order. From the stack with no layer, which wasn't the check's zero, they were 0.20 V off. The measured values were interpolated or scaled from other doses, and the other elements and quantities are unchecked at this one. No measured shift was compared for Tc.", "limits": "There is no silicon channel, gate metal or fixed charge, and the layer was put at the interface by hand. The potentials have no explicit long-range electrostatics. PET-MAD's energies favour large dipoles more than r²SCAN's do, so it probably exaggerates differences between layers. The slab's free faces can set its gap. The melt's height is fixed by an assumed volume for each oxide, which the added thickness mostly repeats.", "note": "This is one small glass. Its step scatters from glass to glass by 0.6 to 1.2 V, depending on the layer, so only the mean of many is a prediction. A state's shares are as the DFT code divides it among the atoms, and another division would give other shares.", "zero_of_the_shifts": "The blank only adds HfO₂ to HfO₂, which should shift nothing, yet its vacuum step lies 0.41 ± 0.05 V from that of the stack with no layer, for an unknown cause. So the zero of these shifts is unsure by about that much, and those from the blank were mostly more negative than the measured ones.", "left_out_of_the_mean_because": "the gap was under 0.2 eV", "r2SCAN": {"vacuum_step_hafnia_less_silica_eV": 0.296, "slab_gap_eV": 0.049, "highest_filled_state_shares": {"O": 0.45, "Si": 0.01, "Hf": 0.0, "Tc": 0.54}, "lowest_empty_state_shares": {"O": 0.49, "Si": 0.0, "Hf": 0.03, "Tc": 0.48}, "threshold_shift_V": -1.04, "largest_force_left_eV_per_angstrom": 0.311, "dopants": {"Tc": {"effective_coordination_number": 3.78, "oxygen_bond_angstrom": 1.717, "share_of_its_oxygens_on_Si": 0.13, "share_of_its_oxygens_on_Hf": 0.26}}, "Si_O_Si_bridges": 45, "oxygens_on_one_Si": 6, "O_O_bonds": 1}, "structure_from_the_learned_potentials": {"cell_angstrom": [10.5, 10.5, 35.0], "elements": "O O O Si O Si O Si O O O Si Si O Si O Si O O Si O O O Si Si O O O Si Si O Si O Si O Si O Si O Si O O Si O Si O O O O Si O O O O O O O O O O Si O Si O Si O O O O O Si O Hf Hf O Hf O O O O O O Hf O Hf Hf O Hf O Hf O O O O O Hf Hf Hf O O Hf O Hf O O O O Hf Hf O O O Hf O O O Hf O O Hf O O O Hf O O O O O O Hf O Hf O O O Hf O O Hf O O Hf O O O O O Tc O O O O O O O Tc O O O O O O Tc Tc O O O Tc O Tc O O Tc O Tc Tc O O O O O O O O O O O O O Tc O Tc O O Tc O O", "tags": "111010011010001111101001000000111001010101100100101101010011110010001110222112122122121111221112111212121121212122121122212221212111212212121221111111111111111111111111111111111111111111111111111111", "positions_angstrom": [[2.853, 5.708, 9.868], [2.943, 1.28, 11.506], [2.134, 9.84, 9.872], [3.048, 6.274, 8.359], [5.895, 6.319, 9.981], [3.704, 4.766, 5.894], [3.866, 1.414, 7.405], [3.36, 10.466, 10.691], [4.373, 9.991, 17.117], [5.513, 8.206, 5.28], [7.052, 5.544, 12.112], [8.765, 9.824, 6.212], [5.03, 0.634, 8.221], [2.208, 0.648, 5.456], [0.403, 5.665, 12.924], [4.594, 0.243, 9.708], [5.717, 7.477, 8.86], [6.26, 8.101, 11.964], [8.417, 1.694, 9.704], [8.962, 6.721, 6.403], [4.084, 0.028, 14.437], [8.94, 5.704, 7.683], [10.147, 10.12, 5.368], [3.169, 5.421, 11.426], [7.987, 1.631, 8.199], [7.657, 6.452, 5.433], [0.04, 3.918, 8.84], [5.44, 9.821, 7.33], [5.764, 9.775, 5.723], [8.961, 4.293, 8.48], [3.496, 7.842, 14.262], [7.394, 8.809, 11.015], [1.025, 1.532, 8.858], [3.611, 1.467, 5.804], [2.461, 5.691, 5.291], [5.887, 6.542, 11.584], [8.666, 0.412, 7.402], [9.193, 0.623, 10.605], [1.766, 6.825, 7.538], [0.935, 10.408, 8.95], [6.324, 6.992, 7.477], [8.199, 4.448, 9.929], [2.53, 2.764, 11.96], [6.371, 1.542, 8.272], [6.106, 6.777, 5.871], [8.968, 0.004, 16.233], [8.414, 3.063, 7.55], [5.112, 5.533, 5.468], [9.705, 5.023, 12.023], [1.471, 6.856, 5.929], [6.733, 8.657, 9.517], [10.046, 10.034, 9.741], [4.819, 0.511, 5.128], [1.863, 2.666, 13.423], [8.879, 8.308, 6.808], [3.671, 3.916, 11.863], [3.632, 4.993, 7.515], [3.628, 3.132, 5.482], [1.808, 5.819, 12.187], [5.687, 3.805, 14.011], [9.172, 8.033, 13.12], [4.374, 6.315, 12.058], [1.202, 9.896, 5.874], [1.726, 8.403, 5.395], [8.224, 4.563, 11.548], [1.096, 9.805, 7.479], [4.09, 7.516, 8.558], [7.354, 10.024, 5.395], [10.271, 1.75, 11.128], [1.571, 3.386, 10.811], [0.493, 2.687, 9.871], [10.402, 6.494, 5.662], [4.049, 9.378, 29.438], [9.306, 9.373, 29.45], [5.196, 0.625, 29.872], [0.644, 7.467, 23.976], [1.594, 4.338, 26.124], [0.27, 2.373, 28.054], [2.521, 3.937, 21.845], [5.521, 5.877, 28.053], [5.192, 4.128, 29.868], [6.997, 7.655, 26.102], [4.045, 5.875, 29.438], [8.052, 2.374, 27.867], [2.904, 9.295, 25.632], [1.387, 0.625, 28.336], [6.738, 4.152, 26.116], [5.843, 4.096, 23.785], [0.122, 0.123, 18.868], [8.935, 5.247, 22.671], [0.272, 9.375, 28.055], [8.047, 5.877, 27.867], [1.921, 0.797, 26.218], [9.686, 1.655, 25.285], [4.684, 9.994, 25.04], [1.382, 7.624, 28.332], [7.69, 1.401, 22.527], [3.067, 5.896, 25.778], [1.463, 7.414, 25.945], [2.756, 0.63, 29.811], [10.44, 0.188, 24.045], [10.449, 7.62, 29.866], [7.978, 5.861, 25.75], [5.191, 7.626, 29.869], [8.223, 9.681, 21.376], [6.624, 2.274, 24.166], [8.01, 0.626, 29.829], [0.884, 2.42, 21.899], [4.046, 2.375, 29.44], [2.3, 6.211, 23.644], [2.795, 5.872, 27.849], [2.455, 9.234, 19.304], [1.383, 4.123, 28.333], [2.801, 9.386, 27.851], [5.683, 6.664, 15.565], [5.527, 9.378, 28.059], [7.853, 2.359, 25.8], [0.886, 10.286, 25.897], [2.752, 4.126, 29.807], [9.304, 2.371, 29.45], [0.267, 5.872, 28.05], [9.925, 8.918, 23.056], [8.007, 7.626, 29.824], [6.637, 4.126, 28.349], [10.449, 4.122, 29.868], [1.309, 1.748, 23.757], [2.799, 2.373, 27.85], [7.961, 6.957, 21.639], [2.753, 7.627, 29.801], [7.29, 1.838, 20.412], [6.562, 9.482, 25.224], [9.183, 4.078, 25.594], [9.301, 5.871, 29.449], [6.872, 0.658, 26.31], [8.006, 4.124, 29.824], [8.056, 9.383, 27.868], [0.42, 3.268, 24.988], [10.453, 0.622, 29.871], [4.26, 4.626, 24.77], [6.641, 0.626, 28.353], [8.084, 0.016, 24.053], [5.526, 2.376, 28.06], [6.636, 7.626, 28.35], [1.673, 9.22, 23.933], [9.511, 2.782, 14.764], [2.501, 1.228, 18.144], [6.317, 9.377, 15.379], [9.166, 4.995, 20.514], [5.392, 0.563, 16.321], [5.453, 1.696, 12.311], [7.899, 3.13, 12.31], [5.817, 0.371, 22.116], [6.464, 4.49, 19.786], [4.56, 2.014, 16.164], [6.307, 8.409, 23.351], [5.254, 3.132, 21.96], [5.403, 9.157, 22.047], [1.927, 0.969, 20.98], [4.007, 7.581, 25.762], [10.491, 7.172, 13.329], [9.745, 1.288, 22.31], [5.818, 8.484, 20.571], [1.599, 9.65, 13.515], [0.666, 3.05, 14.852], [6.935, 7.767, 15.548], [6.64, 0.855, 17.4], [3.821, 9.344, 11.789], [9.435, 9.552, 13.671], [3.257, 9.325, 13.545], [7.937, 10.331, 11.311], [10.076, 4.359, 19.178], [8.728, 7.985, 11.557], [7.966, 3.479, 22.445], [1.749, 0.26, 19.299], [9.477, 6.47, 24.56], [10.264, 10.1, 15.272], [9.145, 8.22, 21.468], [4.76, 5.634, 22.252], [9.051, 3.824, 17.96], [10.439, 6.695, 22.192], [0.62, 5.519, 18.564], [9.924, 8.14, 19.999], [8.022, 7.4, 14.109], [6.807, 1.392, 14.642], [4.792, 2.424, 19.286], [0.548, 8.831, 16.019], [0.614, 4.839, 14.283], [0.474, 3.023, 19.928], [2.611, 6.49, 20.793], [7.8, 7.643, 16.972], [3.051, 5.578, 22.107], [3.759, 8.873, 22.246], [5.965, 2.988, 20.34], [7.191, 5.549, 23.866], [1.253, 3.307, 16.389], [6.49, 2.499, 13.355], [0.812, 0.988, 15.213], [0.1, 4.029, 23.122]]}, "structure_after_r2SCAN": {"cell_angstrom": [10.5, 10.5, 35.0], "elements": "O O O Si O Si O Si O O O Si Si O Si O Si O O Si O O O Si Si O O O Si Si O Si O Si O Si O Si O Si O O Si O Si O O O O Si O O O O O O O O O O Si O Si O Si O O O O O Si O Hf Hf O Hf O O O O O O Hf O Hf Hf O Hf O Hf O O O O O Hf Hf Hf O O Hf O Hf O O O O Hf Hf O O O Hf O O O Hf O O Hf O O O Hf O O O O O O Hf O Hf O O O Hf O O Hf O O Hf O O O O O Tc O O O O O O O Tc O O O O O O Tc Tc O O O Tc O Tc O O Tc O Tc Tc O O O O O O O O O O O O O Tc O Tc O O Tc O O", "tags": "111010011010001111101001000000111001010101100100101101010011110010001110222112122122121111221112111212121121212122121122212221212111212212121221111111111111111111111111111111111111111111111111111111", "positions_angstrom": [[2.879, 5.71, 9.867], [2.988, 1.214, 11.617], [2.131, 9.867, 9.889], [3.048, 6.274, 8.359], [5.938, 6.319, 9.972], [3.704, 4.766, 5.894], [3.866, 1.414, 7.405], [3.375, 10.456, 10.715], [4.504, 10.014, 17.222], [5.513, 8.206, 5.28], [7.121, 5.53, 12.104], [8.765, 9.824, 6.212], [5.03, 0.634, 8.221], [2.208, 0.648, 5.456], [0.459, 5.607, 12.877], [4.579, 0.247, 9.697], [5.717, 7.476, 8.867], [6.324, 8.074, 11.963], [8.418, 1.682, 9.7], [8.962, 6.721, 6.403], [4.44, 0.022, 14.381], [8.94, 5.704, 7.683], [10.147, 10.12, 5.368], [3.255, 5.332, 11.405], [7.987, 1.631, 8.199], [7.657, 6.452, 5.433], [0.04, 3.918, 8.84], [5.44, 9.821, 7.33], [5.764, 9.775, 5.723], [8.961, 4.293, 8.48], [3.831, 7.851, 14.282], [7.419, 8.809, 10.987], [0.99, 1.521, 8.782], [3.611, 1.467, 5.804], [2.461, 5.691, 5.291], [5.947, 6.516, 11.584], [8.666, 0.412, 7.402], [9.21, 0.625, 10.607], [1.766, 6.825, 7.538], [0.936, 10.409, 8.952], [6.324, 6.992, 7.477], [8.175, 4.454, 9.896], [2.569, 2.746, 11.953], [6.371, 1.542, 8.272], [6.106, 6.777, 5.871], [8.878, -0.311, 15.857], [8.414, 3.063, 7.55], [5.112, 5.533, 5.468], [9.779, 5.003, 11.901], [1.471, 6.856, 5.929], [6.707, 8.676, 9.506], [10.048, 10.03, 9.73], [4.819, 0.511, 5.128], [1.827, 2.794, 13.353], [8.879, 8.308, 6.808], [3.786, 3.82, 11.755], [3.632, 4.993, 7.515], [3.628, 3.132, 5.482], [1.912, 5.592, 12.221], [5.747, 3.586, 13.959], [9.417, 8.121, 12.897], [4.439, 6.254, 12.043], [1.202, 9.896, 5.874], [1.726, 8.403, 5.395], [8.283, 4.559, 11.513], [1.096, 9.805, 7.479], [4.09, 7.516, 8.558], [7.354, 10.024, 5.395], [10.304, 1.756, 11.085], [1.708, 3.29, 10.681], [0.53, 2.673, 9.833], [10.402, 6.494, 5.662], [3.984, 9.688, 28.947], [9.241, 9.684, 28.959], [5.131, 0.935, 29.381], [0.578, 7.747, 23.478], [1.525, 4.649, 25.655], [0.205, 2.683, 27.562], [2.544, 4.225, 21.389], [5.456, 6.187, 27.562], [5.127, 4.438, 29.376], [6.947, 7.944, 25.585], [3.98, 6.185, 28.946], [7.987, 2.684, 27.376], [2.862, 9.611, 25.148], [1.322, 0.935, 27.844], [6.653, 4.446, 25.592], [5.747, 4.375, 23.432], [-0.015, 0.447, 18.61], [8.914, 5.501, 22.191], [0.208, 9.685, 27.564], [7.982, 6.187, 27.375], [1.828, 1.182, 25.747], [9.635, 1.904, 24.789], [4.62, 10.331, 24.558], [1.317, 7.934, 27.84], [7.713, 1.662, 22.01], [2.966, 6.218, 25.311], [1.379, 7.713, 25.449], [2.691, 0.94, 29.32], [10.426, 0.461, 23.552], [10.384, 7.93, 29.374], [7.926, 6.151, 25.253], [5.126, 7.936, 29.378], [8.159, 9.978, 20.892], [6.651, 2.588, 23.639], [7.945, 0.936, 29.338], [0.791, 2.747, 21.442], [3.981, 2.685, 28.949], [2.252, 6.513, 23.155], [2.73, 6.182, 27.358], [2.237, 9.429, 19.094], [1.318, 4.433, 27.842], [2.736, 9.696, 27.359], [6.147, 6.397, 15.269], [5.462, 9.688, 27.567], [7.825, 2.638, 25.304], [0.901, 10.599, 25.39], [2.687, 4.437, 29.315], [9.239, 2.681, 28.959], [0.202, 6.182, 27.559], [9.836, 9.184, 22.608], [7.942, 7.936, 29.332], [6.572, 4.436, 27.858], [10.384, 4.432, 29.377], [1.27, 2.033, 23.266], [2.734, 2.683, 27.358], [7.869, 7.28, 21.26], [2.688, 7.937, 29.31], [7.24, 2.163, 19.918], [6.498, 9.796, 24.741], [9.142, 4.353, 25.117], [9.236, 6.182, 28.958], [6.802, 0.968, 25.812], [7.941, 4.435, 29.332], [7.991, 9.693, 27.376], [0.392, 3.517, 24.553], [10.388, 0.932, 29.379], [4.121, 4.914, 24.314], [6.576, 0.937, 27.862], [8.006, 0.293, 23.549], [5.461, 2.686, 27.568], [6.571, 7.936, 27.859], [1.62, 9.491, 23.431], [9.401, 2.801, 14.68], [2.402, 1.225, 17.584], [6.378, 9.171, 15.466], [8.884, 5.353, 19.999], [5.664, 0.385, 16.38], [5.607, 1.574, 12.143], [7.969, 3.098, 12.215], [5.775, 0.717, 21.592], [6.099, 4.583, 19.03], [5.006, 1.91, 16.124], [6.178, 8.749, 22.858], [5.317, 3.5, 21.518], [5.324, 9.513, 21.53], [1.95, 1.428, 20.451], [3.928, 7.898, 25.276], [10.696, 7.196, 13.026], [9.773, 1.462, 21.794], [5.738, 8.805, 20.069], [1.91, 9.699, 13.687], [0.564, 3.043, 14.84], [7.243, 7.637, 15.492], [6.935, 0.604, 17.447], [3.879, 9.283, 11.75], [9.83, 9.644, 13.316], [3.541, 9.324, 13.566], [7.946, 10.335, 11.304], [9.839, 4.702, 18.701], [8.786, 7.989, 11.397], [8.217, 3.652, 21.946], [1.649, 0.5, 18.908], [9.414, 6.752, 24.071], [10.373, 10.031, 15.118], [9.061, 8.506, 21.011], [4.718, 5.969, 21.832], [8.838, 4.086, 17.506], [10.393, 6.964, 21.682], [0.331, 5.88, 18.052], [9.814, 8.39, 19.532], [8.348, 7.608, 14.028], [7.048, 1.22, 14.426], [4.565, 2.344, 19.05], [0.747, 8.83, 15.893], [0.432, 4.89, 14.294], [0.294, 3.454, 19.528], [2.586, 6.746, 20.316], [8.094, 7.438, 16.914], [3.026, 5.866, 21.648], [3.674, 9.289, 21.718], [5.796, 3.153, 19.848], [7.161, 5.748, 23.354], [1.179, 3.423, 16.351], [6.609, 2.362, 13.234], [0.745, 1.067, 15.161], [0.154, 4.359, 22.706]]}, "run_times": ["melt and quench of 2 cells with the learned potential PET-MAD, 64 runs (198 atoms): 2,517 to 8,341 s each on 4 vCPUs (AMD EPYC, Intel Xeon).", "r²SCAN relaxation, 91 runs (198 atoms): 390 to 1,770 s each on 16 vCPUs (AMD EPYC, Intel Xeon).", "HSE06 single point (198 atoms): 1,706 s on 16 vCPUs (AMD EPYC).", "r²SCAN relaxation, 2 runs (198 atoms): 1,779 to 1,845 s each on 16 vCPUs (AMD EPYC, Intel Xeon)."]}